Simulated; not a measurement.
{"formula": "Mg6Au5Zn", "space_group": "Immm", "property": "relaxed structure and formation energy", "method": {"name": "r²SCAN", "program": "dft", "known_error": "On alloys and other crystals with few anions or none in our tests, it missed measured formation enthalpies by 0.05 eV per atom and volumes by 1.5% on average. Its competing phases and elements may have used any of our builds. Put on one zero, their energies agreed within 0.13 meV per atom in nine of ten, but about one magnetic run in fifty ended in another state."}, "notes": ["A learned potential took the relaxation's first steps, and DFT finished it. No distortion of lower symmetry was looked for, except any that an order of spins or orbitals brings, so the crystal may be unstable against one.", "The values with spin–orbit coupling rest on a further run, with no atom moved. All the others leave it out.", "The hull is built from a list of measured and predicted phases of these elements, in the same method. Most of those were relaxed by a learned potential and then loosely by DFT, which in a few left the potential's cell as it was.", "In our tests the cohesive energies of 22 transition metals missed by 0.4 eV per atom on average, and a compound carries its elements' errors in proportion.", "The states at the Fermi level are averaged over about 0.1 eV.", "A label such as Mg1 counts that element's sites, in the structure's order.", "The formation energy is relative to hcp Mg, fcc Au and hcp Zn."], "structure": {"cell": {"a": 4.606, "b": 6.566, "c": 13.862}, "sites": [["Mg", "4g", 0, 0.2427, 0], ["Mg", "8l", 0, 0.2533, 0.3312], ["Au", "2b", 0, 0.5, 0.5], ["Au", "4i", 0, 0, 0.1685], ["Au", "4j", 0.5, 0, 0.3415], ["Zn", "2c", 0.5, 0.5, 0]], "relaxed_in": "r²SCAN", "before_relaxation": {"source": "a calculated one from the Alexandria database", "space_group": "C2/m", "cell": {"a": 14.658, "b": 6.658, "c": 4.646, "beta": 107.48}, "sites": [["Mg", "4g", 0, 0.2428, 0], ["Mg", "8j", 0.1688, 0.2465, 0.6694], ["Au", "2c", 0, 0, 0.5], ["Au", "4i", 0.1687, 0, 0.169], ["Au", "4i", 0.3408, 0, 0.8393], ["Zn", "2d", 0, 0.5, 0.5]]}}, "values": {"formation_energy_eV_per_atom": -0.532, "energy_above_hull_meV_per_atom": 11, "cohesive_energy_eV_per_atom": 2.94, "band_gap_eV": 0.0, "states_at_fermi_level_per_eV_per_atom": 0.27, "unenhanced_sommerfeld_coefficient_mJ_per_K2_per_mol_of_atoms": 0.64, "density_g_per_cm3": 9.48, "volume_Å3_per_atom": 17.47, "magnetic_order": "none", "formation_energy_with_spin_orbit_eV_per_atom": -0.541, "band_gap_with_spin_orbit_eV": 0.0, "states_at_fermi_level_with_spin_orbit_per_eV_per_atom": 0.27, "dimensions_of_bonding": 3, "is_polar": false, "nearest_neighbours_Å": {"Mg–Au": 2.77, "Mg–Zn": 2.86}, "neighbours": {"Mg1": "6 Au (2 at 2.77, 2 at 2.80 and 2 at 2.83 Å), 2 Zn at 2.86 Å and 6 Mg (1 at 3.19, 4 at 3.28 and 1 at 3.38 Å)", "Mg2": "7 Au at 2.80 to 2.89 Å, 1 Zn at 2.87 Å and 6 Mg at 3.22 to 3.33 Å", "Au1": "8 Mg (4 at 2.80 and 4 at 2.85 Å), 4 Au at 3.28 Å and 2 Zn at 3.28 Å", "Au2": "8 Mg (2 at 2.80, 4 at 2.82 and 2 at 2.83 Å) and 6 Au (2 at 3.28, 2 at 3.29 and 2 at 3.32 Å)", "Au3": "8 Mg (2 at 2.77, 4 at 2.84 and 2 at 2.89 Å), 2 Zn at 3.18 Å and 4 Au (2 at 3.29 and 2 at 3.32 Å)", "Zn": "8 Mg (4 at 2.86 and 4 at 2.87 Å) and 6 Au (4 at 3.18 and 2 at 3.28 Å)"}, "lowest_mixture_of_other_formulas": [{"formula": "MgAu", "space_group": "Pm-3m", "share_of_atoms": 0.611, "formation_energy_eV_per_atom": -0.61, "structure_is_from": "the Materials Project"}, {"formula": "Mg5Au3", "space_group": "I4/mcm", "share_of_atoms": 0.222, "formation_energy_eV_per_atom": -0.542, "structure_is_from": "Alexandria"}, {"formula": "Mg2AuZn3", "space_group": "R-3m", "share_of_atoms": 0.167, "formation_energy_eV_per_atom": -0.299, "structure_is_by_analogy": true}], "energy_above_that_mixture_meV_per_atom": 11}, "notes_on_the_results": {"notes": ["The crystal's relaxation began in space group C2/m with 12 atoms in the primitive cell, and ended within 0.03 Å of the higher symmetry of space group Immm.", "Another structure of this formula, one from Alexandria in space group C2/m, lies 1 meV per atom below the crystal, which counts as a tie, and has nearly the same volume.", "No lower state came from starting with parallel spins."]}, "run_times": {"relaxation_and_ground_state": ["The learned potential PET-MAD, first guess at the structure, which DFT may not use (12 atoms): 13 s on 4 vCPUs (AMD EPYC).", "r²SCAN single point, 2 runs (12 atoms): 17 s (160 k-points, light settings) and 21 s (48 k-points, spin-polarised) on 4 vCPUs (AMD EPYC).", "r²SCAN single point, 2 runs (12 atoms, 160 k-points, spin-polarised, light settings): 9 to 11 s each on 16 vCPUs (AMD EPYC).", "r²SCAN relaxation, 2 runs (12 atoms): 23 s (192 k-points, 9 steps) and 24 s (480 k-points, 5 steps) on 16 vCPUs (AMD EPYC).", "r²SCAN single point with band energies (12 atoms, 192 k-points, bands at 286 k-points): 21 s on 16 vCPUs (AMD EPYC).", "r²SCAN single point with density of states (12 atoms, 100 k-points, 800-point k-mesh for the density of states): 15 s on 16 vCPUs (AMD EPYC).", "r²SCAN+SOC single point with density of states (12 atoms, 100 k-points, 800-point k-mesh for the density of states): 51 s on 16 vCPUs (AMD EPYC).", "Together these used 44 vCPU-minutes."]}}